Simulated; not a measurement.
{"subject": "A step of wet etching: the Si–O bond of Si(OH)₃–OSi(OH)₃, attacked in water by water, helped by HF, with 3 further water molecules", "context": "The cluster is a free molecule that stands for one site of SiO₂, with no lattice to hold it. The etchant is met in dilute HF. Clusters and etchants are crossed systematically, so this needn't be a workable etch, and one step's rate isn't a film's etch rate.", "cluster_smiles": "O[Si](O)(O)[O:2][Si:1](O)(O)O", "etchant_smiles": "[OH2:3].F", "numbered_atoms": "1 is the centre, 2 leaves it, and 3 or an atom like it attacks. Protons on N, O, S and halogens are free to move, so the names are of the starting forms.", "total_charge": 0, "method": {"search": "A learned potential (OrbMol-v2), with a correction for the solvent that we fitted to DFT, searched at random for the complexes, intermediates and saddles, with protons passing directly or by way of the other molecules. It kept only paths on which the named etchant breaks the named bond, though a water may bind the centre too, and which leave the cluster's other bonds whole. So an attack by another of the molecules, on another bond or on a capping group may be faster. Most of that search ran on a quicker network that we taught to copy the potential, which then refined the lowest. All structures are closed shells, so no path by way of radicals, or of the solid's own electrons and holes, was searched.", "structures_and_vibrations": "B3LYP-D4 in PySCF, in a C-PCM continuum of water with SMD's radii (but at least 2 Å for metals), then converged the lowest candidates, followed each saddle downhill to both its ends by relaxations in short steps, and gave the vibrations, by differences of its forces. Its basis is def2-SVP on H to F, and def2-TZVP on heavier atoms without the main groups' f functions, with diffuse functions on N, chalcogens and halogens. Every structure, vibration and energy here is from DFT or beyond. ", "energies": "Final energies are single points by PySCF, in the def2-TZVPD basis with density fitting, in SMD's continuum of water at 25 °C, with SMD18's radii for Br and I and at least 2 Å for each metal. Elements past Kr have def2's scalar-relativistic core potentials, and there is no other relativity, no spin–orbit coupling and no counterpoise correction. The second continuum is C-PCM, with 1.2 times the van der Waals radii (1.32 Å for H, and at least 2.4 Å for metals) and no surface tensions. The values in a vacuum are on the same structures. There most ions with two or more negative charges don't bind their last electrons, which only the basis holds in. CCSD(T) is a composite estimate of its basis limit in a vacuum, with ωB97M-V's solvation energy added: Hartree–Fock in quadruple zeta, MP2's correlation extrapolated from triple and quadruple zeta (both by PySCF), and Psi4's DLPNO-CCSD(T) less its local MP2 in triple zeta, with its normal cut-offs, but for a tight one on pairs and looser ones on triples. The bases are jun-cc-pV(n+d)Z for H, B to F and Al to Cl, cc-pwCVnZ for the d block, and aug-cc-pwCVnZ less its highest diffuse shell for the heavier p block, with core potentials from Cu on. The d block's outer cores and the heavier p block's d shells are correlated, and other cores are frozen. On 14 small reactions of ours, the local approximation was 0.014 eV (0.6% of their mean size) from canonical CCSD(T) on average, and at most 0.04 eV (3%), and bound every complex a little too weakly.", "charges_and_bond_orders": "Charges, Wiberg's bond orders (both in intrinsic atomic orbitals) and frontier levels are ωB97M-V's in SMD. Atoms are numbered by their lines in that point's own structure, and angles are in degrees.", "free_energies": "A free energy adds to each method's energy the zero-point and thermal terms of a rigid rotor and harmonic oscillator, with Grimme's free-rotor entropy for soft modes, at 1 mol/L. Each state is the lowest arrangement that was found for it, with no symmetry number or entropy of conformers, so values are for one bond. Changes of conformer and of hydrogen bonds, the moves of protons away from an intermediate's centre or within the reactants' and products' complexes, and a metal's uptake of water are all taken to be fast.", "barriers_and_rates": "The barrier is the largest rise in free energy along the path, from the separate reactants, their complex, or any intermediate that is reached before that rise's top. B3LYP-D4, with estimated thermal terms, judges which minima off the path are so reached. But where such a minimum seemed deep enough to raise the barrier, and its way in lay within about 30 kJ/mol of that top, ωB97M-V at 25 °C settles it for all methods. Every method's barrier is along the path that is lowest by ωB97M-V, which needn't be its own lowest. Rates are Eyring's, with no tunnelling or recrossing. The continuum is that of pure water at 25 °C at every temperature, which is a rough stand-in for a hot or concentrated bath, and its own entropy is counted in the energy. Bringing molecules together costs a gas's entropy here, so a barrier from the separate reactants probably grows too fast with temperature, by roughly 15 kJ/mol in 100 K, and these rates give no reliable activation energy."}, "known_errors": "These calculations missed their check against measurements, in every method. On 31 measured rates of molecules in water, ωB97M-V's barriers are 13 kJ/mol (17%) off on average, which is over a hundredfold in rate. It orders 49 of 53 clearly different pairs of molecules' rates rightly, but its differences are about as far off as the measured ones are large. Against 19 etch rates of Si, Ge and their compounds, each taken as one site's barrier, it's 27 kJ/mol (30%) off, and orders only 16 of 21 clear pairs rightly, so it doesn't predict selectivities. Its 22 activation energies are 30 kJ/mol (51%) too low on average. No molecule tested an oxidation, fluoride's attack on Si, or any bond of Si or Ge but Si–O, and nothing tested HfO₂, ZrO₂, a low-k film or any III–V compound but AlN. For Si–O bonds, ωB97M-V's barriers are 13 kJ/mol (19%) too high on average for four methylsiloxanes with H₃O⁺ and OH⁻, but 30 (30%) too low against six etch rates of silica. Water's own path also runs in such a bath, so a barrier above water's doesn't mean that this etchant slows the step. In our own tests, three new searches in place of the one, with an earlier and less thorough way of following them up, moved 102 barriers by 4 kJ/mol (6%) on average, 13 of them by over 10, and by at most 26. Converging and vibrating the structures again in a triple-zeta basis on every atom moved 21 smaller cases' barriers by 1.2 kJ/mol (1.4%) on average, and by at most 4. The forces leave out the grid's response. Adding it, on a finer grid, moved 34 structures' free energies by 0.3 kJ/mol on average (0.4% of a typical barrier), and by at most 3.", "separate_reactants": {"about": "The zero of every level is the cluster alone at 1 mol/L, and the etchant together with its waters at 1 mol/L, each in the continuum.", "cluster": {"centre": "Si6", "centre's_charge": 1.98, "centre's_neighbours": [{"atoms": "Si6–O5", "group": "O(Si), which leaves", "length_ang": 1.624, "bond_order": 0.7, "charge": -1.03, "hydrogen_bonds_accepted": 0}, {"atoms": "Si6–O7", "group": "OH", "length_ang": 1.631, "bond_order": 0.75, "charge": -0.92, "hydrogen_bonds_accepted": 0, "angle_from_the_leaving_atom": 113}, {"atoms": "Si6–O8", "group": "OH", "length_ang": 1.633, "bond_order": 0.75, "charge": -0.92, "hydrogen_bonds_accepted": 0, "angle_from_the_leaving_atom": 106}, {"atoms": "Si6–O9", "group": "OH", "length_ang": 1.634, "bond_order": 0.76, "charge": -0.92, "hydrogen_bonds_accepted": 0, "angle_from_the_leaving_atom": 110}], "highest_filled_eV": -11.518, "lowest_empty_eV": 0.468}, "etchant_with_its_waters": {"molecules": "HF + 4 H₂O", "highest_filled_eV": -11.544, "imaginary_modes_counted_as_real_per_cm": ["13i"]}}, "mechanism": "associative: the centre takes a new group, and the bond breaks afterwards", "lowest_path_found": [{"point": "the reactants' complex", "molecules": "Si₂H₆O₇ + F⁻ + H₃O⁺ + 3 H₂O", "free_energy_at_25_C_kJ_per_mol": {"ωB97M-V": 14.3, "PBE0-D3(BJ)": 3.7, "r²SCAN-D4": -1.3, "LC-ωPBE-D3(BJ)": 13.4, "ωB97M-V in C-PCM": 19.1}, "energy_without_thermal_terms_by_ωB97M-V_kJ_per_mol": -64.5, "centre": "Si6", "centre's_charge": 1.96, "centre's_neighbours": [{"atoms": "Si6–O5", "group": "O(Si), which leaves", "length_ang": 1.616, "bond_order": 0.72, "charge": -1.02, "hydrogen_bonds_accepted": 0}, {"atoms": "Si6–O7", "group": "OH", "length_ang": 1.654, "bond_order": 0.7, "charge": -0.89, "hydrogen_bonds_accepted": 1, "angle_from_the_leaving_atom": 104}, {"atoms": "Si6–O8", "group": "OH", "length_ang": 1.634, "bond_order": 0.76, "charge": -0.91, "hydrogen_bonds_accepted": 0, "angle_from_the_leaving_atom": 112}, {"atoms": "Si6–O9", "group": "OH", "length_ang": 1.617, "bond_order": 0.8, "charge": -0.94, "hydrogen_bonds_accepted": 0, "angle_from_the_leaving_atom": 113}]}, {"point": "saddle 1", "what": "Between the two ends of its descents, Si6–O12 forms, H21 moves from O12 to O10 and H28 moves from O10 to F11.", "unstable_mode_per_cm": "833i", "that_mode_mostly_changes": ["O12–H21", "O10–H21"], "free_energy_at_25_C_kJ_per_mol": {"ωB97M-V": 90.3, "PBE0-D3(BJ)": 79.7, "r²SCAN-D4": 68.6, "LC-ωPBE-D3(BJ)": 87.2, "ωB97M-V in C-PCM": 92.0}, "energy_without_thermal_terms_by_ωB97M-V_kJ_per_mol": 17.8, "centre": "Si6", "centre's_charge": 1.88, "centre's_neighbours": [{"atoms": "Si6–O5", "group": "O(Si), which leaves", "length_ang": 1.664, "bond_order": 0.64, "charge": -1.03, "hydrogen_bonds_accepted": 0}, {"atoms": "Si6–O7", "group": "OH", "length_ang": 1.694, "bond_order": 0.66, "charge": -0.88, "hydrogen_bonds_accepted": 1, "angle_from_the_leaving_atom": 118}, {"atoms": "Si6–O8", "group": "OH", "length_ang": 1.674, "bond_order": 0.71, "charge": -0.92, "hydrogen_bonds_accepted": 0, "angle_from_the_leaving_atom": 122}, {"atoms": "Si6–O9", "group": "OH", "length_ang": 1.754, "bond_order": 0.58, "charge": -0.92, "hydrogen_bonds_accepted": 1, "angle_from_the_leaving_atom": 92}, {"atoms": "Si6–O12", "group": "OH", "length_ang": 1.855, "bond_order": 0.45, "charge": -0.79, "hydrogen_bonds_accepted": 1, "angle_from_the_leaving_atom": 85}], "other_changing_bonds": [{"atoms": "O10–H21", "length_ang": 1.2, "bond_order": 0.43}, {"atoms": "O10–H28", "length_ang": 1.296, "bond_order": 0.35}, {"atoms": "F11–H28", "length_ang": 1.078, "bond_order": 0.47}, {"atoms": "O12–H21", "length_ang": 1.22, "bond_order": 0.41}]}, {"point": "intermediate 1", "what": "an adduct", "molecules": "Si₂H₇O₈⁻ + HF + H₃O⁺ + 2 H₂O", "free_energy_at_25_C_kJ_per_mol": {"ωB97M-V": 74.5, "PBE0-D3(BJ)": 69.1, "r²SCAN-D4": 61.5, "LC-ωPBE-D3(BJ)": 73.4, "ωB97M-V in C-PCM": 77.6}, "energy_without_thermal_terms_by_ωB97M-V_kJ_per_mol": -5.5, "centre": "Si6", "centre's_charge": 1.88, "centre's_neighbours": [{"atoms": "Si6–O5", "group": "O(Si), which leaves", "length_ang": 1.738, "bond_order": 0.56, "charge": -1.04, "hydrogen_bonds_accepted": 0}, {"atoms": "Si6–O7", "group": "OH", "length_ang": 1.671, "bond_order": 0.72, "charge": -0.92, "hydrogen_bonds_accepted": 0, "angle_from_the_leaving_atom": 94}, {"atoms": "Si6–O8", "group": "OH", "length_ang": 1.825, "bond_order": 0.49, "charge": -0.82, "hydrogen_bonds_accepted": 1, "angle_from_the_leaving_atom": 176}, {"atoms": "Si6–O9", "group": "OH", "length_ang": 1.7, "bond_order": 0.64, "charge": -0.84, "hydrogen_bonds_accepted": 1, "angle_from_the_leaving_atom": 89}, {"atoms": "Si6–O14", "group": "OH", "length_ang": 1.697, "bond_order": 0.65, "charge": -0.88, "hydrogen_bonds_accepted": 2, "angle_from_the_leaving_atom": 91}]}, {"point": "saddle 2", "what": "Between the two ends of its descents, Si6–O5 breaks, H22 moves from O12 to F11 and H27 moves from O13 to O5.", "unstable_mode_per_cm": "529i", "that_mode_mostly_changes": ["O5–H27", "O13–H27"], "free_energy_at_25_C_kJ_per_mol": {"ωB97M-V": 88.6, "PBE0-D3(BJ)": 82.4, "r²SCAN-D4": 70.2, "LC-ωPBE-D3(BJ)": 86.6, "ωB97M-V in C-PCM": 98.0}, "energy_without_thermal_terms_by_ωB97M-V_kJ_per_mol": 9.3, "centre": "Si6", "centre's_charge": 1.88, "centre's_neighbours": [{"atoms": "Si6–O5", "group": "O(Si), which leaves", "length_ang": 1.914, "bond_order": 0.39, "charge": -0.94, "hydrogen_bonds_accepted": 1}, {"atoms": "Si6–O7", "group": "OH", "length_ang": 1.67, "bond_order": 0.71, "charge": -0.92, "hydrogen_bonds_accepted": 0, "angle_from_the_leaving_atom": 88}, {"atoms": "Si6–O8", "group": "OH", "length_ang": 1.72, "bond_order": 0.63, "charge": -0.95, "hydrogen_bonds_accepted": 0, "angle_from_the_leaving_atom": 175}, {"atoms": "Si6–O9", "group": "OH", "length_ang": 1.697, "bond_order": 0.64, "charge": -0.85, "hydrogen_bonds_accepted": 1, "angle_from_the_leaving_atom": 85}, {"atoms": "Si6–O14", "group": "OH", "length_ang": 1.679, "bond_order": 0.68, "charge": -0.9, "hydrogen_bonds_accepted": 1, "angle_from_the_leaving_atom": 86}], "other_changing_bonds": [{"atoms": "O5–H27", "length_ang": 1.25, "bond_order": 0.37}, {"atoms": "F11–H22", "length_ang": 1.372, "bond_order": 0.23}, {"atoms": "O12–H22", "length_ang": 1.058, "bond_order": 0.59}, {"atoms": "O13–H27", "length_ang": 1.173, "bond_order": 0.45}]}, {"point": "the products' complex", "molecules": "2 SiH₄O₄ + HF + 3 H₂O", "free_energy_at_25_C_kJ_per_mol": {"ωB97M-V": 30.4, "PBE0-D3(BJ)": 24.0, "r²SCAN-D4": 22.0, "LC-ωPBE-D3(BJ)": 33.0, "ωB97M-V in C-PCM": 28.6}, "energy_without_thermal_terms_by_ωB97M-V_kJ_per_mol": -42.5, "centre": "Si6", "centre's_charge": 1.97, "centre's_neighbours": [{"atoms": "Si6–O5", "group": "OH(Si), which leaves", "length_ang": 3.601, "bond_order": 0, "charge": -0.9, "hydrogen_bonds_accepted": 1}, {"atoms": "Si6–O7", "group": "OH", "length_ang": 1.62, "bond_order": 0.79, "charge": -0.93, "hydrogen_bonds_accepted": 0}, {"atoms": "Si6–O8", "group": "OH", "length_ang": 1.63, "bond_order": 0.77, "charge": -0.91, "hydrogen_bonds_accepted": 0}, {"atoms": "Si6–O9", "group": "OH", "length_ang": 1.645, "bond_order": 0.71, "charge": -0.89, "hydrogen_bonds_accepted": 1}, {"atoms": "Si6–O14", "group": "OH", "length_ang": 1.643, "bond_order": 0.71, "charge": -0.89, "hydrogen_bonds_accepted": 1}]}], "barrier": {"at_25_C_kJ_per_mol": {"ωB97M-V": 90.3, "PBE0-D3(BJ)": 82.4, "r²SCAN-D4": 71.5, "LC-ωPBE-D3(BJ)": 87.2, "ωB97M-V in C-PCM": 98.0}, "range_over_the_methods_kJ_per_mol": 26.5, "that_range_as_percent_of_ωB97M-V's_barrier": 29, "by_ωB97M-V_it_runs": "from the separate reactants to saddle 1", "its_parts_by_ωB97M-V_kJ_per_mol": {"energy_in_a_vacuum": 8.2, "the_continuum": 9.6, "zero_point_energy": 5.6, "thermal_enthalpy": -9.9, "minus_T_times_entropy": 77.0}, "the_same_rise_by_the_structures'_B3LYP-D4_kJ_per_mol": 81.2}, "rates": [{"celsius": 25, "barrier_by_ωB97M-V_kJ_per_mol": 90.3, "log10_of_the_rate_per_second_with_1_mol_per_L_of_etchant": {"ωB97M-V": -3.0, "PBE0-D3(BJ)": -1.6, "r²SCAN-D4": 0.3, "LC-ωPBE-D3(BJ)": -2.5, "ωB97M-V in C-PCM": -4.4}, "log10_of_the_dilute_rate_constant_from_the_separate_reactants_by_ωB97M-V_L_per_mol_s": -3.0}, {"celsius": 80, "barrier_by_ωB97M-V_kJ_per_mol": 104.4, "log10_of_the_rate_per_second_with_1_mol_per_L_of_etchant": {"ωB97M-V": -2.6, "PBE0-D3(BJ)": -1.4, "r²SCAN-D4": 0.4, "LC-ωPBE-D3(BJ)": -2.1, "ωB97M-V in C-PCM": -3.7}}], "another_path": {"mechanism": "associative: the centre takes a new group, and the bond breaks afterwards", "points": ["the reactants' complex", "saddle 1", "intermediate 1", {"point": "saddle 3", "what": "Between the two ends of its descents, H27 moves from O13 to O5.", "unstable_mode_per_cm": "547i", "that_mode_mostly_changes": ["O5–H27", "O13–H27"], "free_energy_at_25_C_kJ_per_mol": {"ωB97M-V": 91.3, "PBE0-D3(BJ)": 85.4, "r²SCAN-D4": 72.7, "LC-ωPBE-D3(BJ)": 89.7, "ωB97M-V in C-PCM": 99.3}, "energy_without_thermal_terms_by_ωB97M-V_kJ_per_mol": 10.3, "centre": "Si6", "centre's_charge": 1.88, "centre's_neighbours": [{"atoms": "Si6–O5", "group": "O(Si), which leaves", "length_ang": 1.879, "bond_order": 0.41, "charge": -0.93, "hydrogen_bonds_accepted": 1}, {"atoms": "Si6–O7", "group": "OH", "length_ang": 1.675, "bond_order": 0.71, "charge": -0.92, "hydrogen_bonds_accepted": 0, "angle_from_the_leaving_atom": 85}, {"atoms": "Si6–O8", "group": "OH", "length_ang": 1.733, "bond_order": 0.62, "charge": -0.95, "hydrogen_bonds_accepted": 0, "angle_from_the_leaving_atom": 176}, {"atoms": "Si6–O9", "group": "OH", "length_ang": 1.697, "bond_order": 0.64, "charge": -0.85, "hydrogen_bonds_accepted": 1, "angle_from_the_leaving_atom": 86}, {"atoms": "Si6–O14", "group": "OH", "length_ang": 1.681, "bond_order": 0.68, "charge": -0.89, "hydrogen_bonds_accepted": 1, "angle_from_the_leaving_atom": 86}], "other_changing_bonds": [{"atoms": "O5–H27", "length_ang": 1.237, "bond_order": 0.38}, {"atoms": "O13–H27", "length_ang": 1.184, "bond_order": 0.44}]}, {"point": "intermediate 2", "what": "an adduct", "molecules": "Si₂H₈O₈ + F⁻ + H₃O⁺ + 2 H₂O", "free_energy_at_25_C_kJ_per_mol": {"ωB97M-V": 82.1, "PBE0-D3(BJ)": 80.8, "r²SCAN-D4": 70.0, "LC-ωPBE-D3(BJ)": 84.2, "ωB97M-V in C-PCM": 86.2}, "energy_without_thermal_terms_by_ωB97M-V_kJ_per_mol": 0.4, "centre": "Si6", "centre's_charge": 1.89, "centre's_neighbours": [{"atoms": "Si6–O5", "group": "OH(Si), which leaves", "length_ang": 2.008, "bond_order": 0.31, "charge": -0.86, "hydrogen_bonds_accepted": 0}, {"atoms": "Si6–O7", "group": "OH", "length_ang": 1.663, "bond_order": 0.72, "charge": -0.92, "hydrogen_bonds_accepted": 0, "angle_from_the_leaving_atom": 83}, {"atoms": "Si6–O8", "group": "OH", "length_ang": 1.708, "bond_order": 0.66, "charge": -0.94, "hydrogen_bonds_accepted": 0, "angle_from_the_leaving_atom": 176}, {"atoms": "Si6–O9", "group": "OH", "length_ang": 1.682, "bond_order": 0.66, "charge": -0.86, "hydrogen_bonds_accepted": 1, "angle_from_the_leaving_atom": 83}, {"atoms": "Si6–O14", "group": "OH", "length_ang": 1.669, "bond_order": 0.69, "charge": -0.89, "hydrogen_bonds_accepted": 1, "angle_from_the_leaving_atom": 83}]}, {"point": "saddle 4", "what": "Between the two ends of its descents, Si6–O5 breaks.", "unstable_mode_per_cm": "102i", "that_mode_mostly_changes": ["O5–Si6"], "free_energy_at_25_C_kJ_per_mol": {"ωB97M-V": 83.7, "PBE0-D3(BJ)": 82.9, "r²SCAN-D4": 73.0, "LC-ωPBE-D3(BJ)": 87.0, "ωB97M-V in C-PCM": 89.2}, "energy_without_thermal_terms_by_ωB97M-V_kJ_per_mol": 0.3, "centre": "Si6", "centre's_charge": 1.91, "centre's_neighbours": [{"atoms": "Si6–O5", "group": "OH(Si), which leaves", "length_ang": 2.205, "bond_order": 0.22, "charge": -0.87, "hydrogen_bonds_accepted": 0}, {"atoms": "Si6–O7", "group": "OH", "length_ang": 1.652, "bond_order": 0.74, "charge": -0.91, "hydrogen_bonds_accepted": 0, "angle_from_the_leaving_atom": 79}, {"atoms": "Si6–O8", "group": "OH", "length_ang": 1.663, "bond_order": 0.7, "charge": -0.88, "hydrogen_bonds_accepted": 1, "angle_from_the_leaving_atom": 80}, {"atoms": "Si6–O9", "group": "OH", "length_ang": 1.667, "bond_order": 0.68, "charge": -0.86, "hydrogen_bonds_accepted": 1, "angle_from_the_leaving_atom": 80}, {"atoms": "Si6–O14", "group": "OH", "length_ang": 1.684, "bond_order": 0.69, "charge": -0.94, "hydrogen_bonds_accepted": 0, "angle_from_the_leaving_atom": 176}]}, "the products' complex"], "barrier_at_25_C_kJ_per_mol": {"ωB97M-V": 91.3, "PBE0-D3(BJ)": 85.4, "r²SCAN-D4": 74.3, "LC-ωPBE-D3(BJ)": 89.7, "ωB97M-V in C-PCM": 99.3}}, "net_reaction": {"about": "That bond's reaction with the neutral reagent, between separate molecules in the continuum with no explicit water, each at 1 mol/L but for water, which is pure. Against eight measured equilibria, ωB97M-V's net reactions are 28 kJ/mol (109%) too favourable for the four in which HF replaces a borate's OH, and 6 (47%) off on average for the rest.", "smiles": "O + O[Si](O)(O)O[Si](O)(O)O >> O[Si](O)(O)O + O[Si](O)(O)O", "free_energy_at_25_C_kJ_per_mol": {"ωB97M-V": 0.0, "PBE0-D3(BJ)": 0.2, "r²SCAN-D4": -0.7, "LC-ωPBE-D3(BJ)": 1.8, "CCSD(T)": 1.7, "ωB97M-V in C-PCM": 1.0}, "energy_without_thermal_terms_by_ωB97M-V_kJ_per_mol": 18.4}, "other_saddles_or_held_points": {"about": "These are the structures' own B3LYP-D4 energies, with no thermal terms, above the reactants' complex. None is on the paths above.", "list": [{"between": ["the reactants' complex", "an adduct"], "is_a_saddle": true, "energy_kJ_per_mol": 67.1, "changing_bonds_ang": ["Si–O 2.23"]}, {"between": ["intermediate 1", "a side reaction's product"], "is_a_saddle": true, "energy_kJ_per_mol": 86.8, "changing_bonds_ang": ["Si–O 2.21", "O–H 1.04", "F–H 1.40"]}, {"between": ["the products' complex", "an adduct"], "is_a_saddle": true, "energy_kJ_per_mol": 110.1, "changing_bonds_ang": ["O–Si 1.93", "O–H 1.16", "O–H 1.26"]}, {"between": ["an adduct", "an adduct"], "is_a_saddle": true, "energy_kJ_per_mol": 124.8, "changing_bonds_ang": ["O–H 1.04", "O–H 1.50", "F–H 3.43"]}]}, "starts_in_the_search": 9035, "series": ["Si–OSi(OH)₃, with OH or F on the centre, in which what changes is the number of F groups on the centre", "Si(OH)–OSi(OH)₃, with OH or OSi(OH)₃ on the centre, in which what changes is the number of OSi(OH)₃ groups on the centre", "Si(OH)₃ bound to another Si through O, in which what changes is the group that leaves", "Si(OH)₃ bound to a glass's dopant through O, in which what changes is the group that leaves", "Si–OSi(OH)₃, with OH or CH₃ on the centre, in which what changes is the number of CH₃ groups on the centre", "M(OH)₃–OM(OH)₃, in which what changes is the element M", "M(OH)₃–OSi(OH)₃, in which what changes is the element M", "Si(OH)₃–OSi(OH)₃ with each etchant"], "structures_ang": {"the separate cluster": ["O -1.557 0.473 2.389", "Si -0.546 -0.387 1.442", "O -1.241 -1.705 0.764", "O 0.661 -0.760 2.476", "O -0.027 0.503 0.187", "Si 0.542 0.548 -1.333", "O -0.601 0.223 -2.450", "O 1.672 -0.627 -1.416", "O 1.112 2.045 -1.658", "H -2.380 0.815 2.008", "H -1.608 -2.391 1.341", "H 1.400 -1.299 2.157", "H -1.300 0.872 -2.620", "H 2.145 -0.771 -2.250", "H 1.728 2.463 -1.038"], "the reactants' complex": ["O 3.483 0.358 0.549", "Si 1.932 0.291 0.033", "O 1.947 -0.126 -1.542", "O 1.315 1.784 0.243", "O 1.073 -0.778 0.905", "Si 0.024 -1.913 1.376", "O -0.301 -2.761 -0.007", "O 0.650 -2.883 2.531", "O -1.304 -1.294 2.059", "O -0.457 -1.225 -2.247", "F -2.398 0.682 0.840", "O -0.592 2.235 1.982", "O -1.906 0.832 -1.518", "O -0.209 2.753 -1.814", "H 4.060 -0.402 0.383", "H 1.119 -0.504 -1.926", "H 0.633 1.942 0.967", "H -0.922 -3.504 0.048", "H 1.421 -3.430 2.318", "H -1.772 -0.546 1.587", "H -0.477 -1.916 -1.540", "H -0.650 -1.673 -3.085", "H -2.123 0.748 -0.478", "H -0.420 1.871 2.864", "H -1.323 1.678 1.608", "H -1.398 0.011 -1.814", "H -1.274 1.626 -1.646", "H 0.427 2.518 -1.094", "H -0.557 3.627 -1.579"], "saddle 1": ["O 2.353 0.120 -1.006", "Si 2.112 0.064 0.637", "O 2.763 1.358 1.390", "O 2.785 -1.289 1.250", "O 0.510 0.062 0.785", "Si -0.795 0.985 1.245", "O -1.596 1.895 0.062", "O -1.462 0.879 2.777", "O 0.248 2.309 1.733", "O -0.758 -2.204 -0.607", "F 1.081 -3.241 0.478", "O -1.817 -0.462 0.697", "O 0.280 -0.747 -2.411", "O -1.342 1.195 -2.531", "H 3.238 -0.036 -1.369", "H 2.025 1.959 1.666", "H 2.298 -2.111 1.008", "H -1.326 2.826 0.071", "H -2.120 0.175 2.872", "H -0.131 2.916 2.382", "H -1.309 -1.354 0.037", "H -1.408 -2.861 -0.900", "H 1.108 -0.401 -1.958", "H -2.204 0.922 -2.884", "H -2.716 -0.270 0.393", "H -0.381 0.052 -2.498", "H -1.505 1.448 -1.583", "H 0.230 -2.785 -0.002", "H -0.157 -1.402 -1.734"], "intermediate 1": ["O -2.802 3.024 0.230", "Si -1.823 1.734 0.469", "O -0.723 2.246 1.599", "O -2.723 0.475 1.015", "O -0.961 1.304 -0.807", "Si -0.312 -0.097 -1.604", "O -0.995 0.296 -3.078", "O 0.475 -1.523 -2.427", "O 1.251 0.410 -1.173", "O 2.399 -0.429 2.468", "F 1.680 -3.123 -1.163", "O 1.750 1.554 1.043", "O 0.819 -2.259 1.315", "O -1.131 -1.130 -0.535", "H -3.608 2.900 -0.293", "H -1.012 2.565 2.467", "H -2.377 -0.366 0.640", "H -1.553 1.086 -3.035", "H -0.033 -1.922 -3.148", "H 1.978 -0.135 -1.510", "H 2.136 -0.347 3.399", "H 0.849 1.882 1.348", "H 0.068 -1.757 0.941", "H 1.586 1.121 0.119", "H 2.024 0.772 1.678", "H 1.826 -1.153 2.085", "H 1.236 -2.649 0.517", "H 1.129 -2.420 -1.757", "H -1.152 -2.059 -0.804"], "saddle 2": ["O -3.054 -0.228 0.532", "Si -1.499 0.140 0.863", "O -1.531 1.536 1.683", "O -0.734 -1.041 1.745", "O -0.589 0.256 -0.497", "Si -0.447 -0.904 -2.013", "O -0.766 0.422 -2.977", "O -0.187 -1.960 -3.346", "O 1.120 -1.201 -1.434", "O 0.675 2.138 3.053", "F 2.526 1.178 1.389", "O 1.815 -1.114 1.021", "O 1.082 2.009 -0.476", "O -1.727 -1.750 -1.330", "H -3.099 -0.896 -0.180", "H -0.725 1.779 2.223", "H -1.062 -1.266 2.629", "H -1.048 1.216 -2.502", "H -0.820 -1.863 -4.071", "H 1.630 -1.797 -2.004", "H 0.719 1.674 3.903", "H 2.166 -0.134 1.207", "H 1.561 2.032 -1.322", "H 1.603 -1.167 0.016", "H 0.914 -1.176 1.455", "H 1.418 1.770 2.515", "H 0.270 1.164 -0.511", "H 1.750 1.734 0.247", "H -1.962 -2.553 -1.816"], "the products' complex": ["O -2.589 -0.980 0.601", "Si -1.573 0.229 0.986", "O -2.444 1.323 1.814", "O -0.280 -0.299 1.875", "O -0.911 0.822 -0.388", "Si -0.057 -2.256 -2.049", "O -0.609 -0.801 -2.497", "O -0.075 -3.264 -3.331", "O 1.489 -2.257 -1.487", "O -0.874 3.500 2.152", "F 3.036 1.358 0.298", "O 2.145 -0.799 0.781", "O 0.797 2.828 0.007", "O -0.990 -2.750 -0.790", "H -2.170 -1.724 0.112", "H -1.952 2.161 2.028", "H -0.429 -0.637 2.771", "H -0.730 -0.124 -1.781", "H -0.866 -3.317 -3.889", "H 2.220 -2.201 -2.123", "H -0.189 3.361 1.458", "H 2.649 0.399 0.492", "H 0.905 3.478 -0.704", "H 1.958 -1.316 -0.037", "H 1.262 -0.656 1.209", "H -0.388 3.503 2.991", "H -0.261 1.577 -0.320", "H 1.674 2.392 0.114", "H -0.748 -3.547 -0.293"], "saddle 3": ["O -3.036 -0.337 0.671", "Si -1.490 0.090 0.962", "O -1.544 1.487 1.777", "O -0.658 -1.063 1.818", "O -0.623 0.234 -0.425", "Si -0.470 -0.864 -1.942", "O -0.730 0.540 -2.817", "O -0.206 -1.902 -3.305", "O 1.095 -1.200 -1.378", "O 0.675 2.208 3.057", "F 2.495 1.303 1.333", "O 1.878 -1.023 1.040", "O 0.936 2.084 -0.469", "O -1.785 -1.711 -1.327", "H -3.072 -0.973 -0.073", "H -0.730 1.768 2.287", "H -0.959 -1.311 2.706", "H -0.606 0.421 -3.769", "H -0.941 -1.977 -3.930", "H 1.587 -1.811 -1.948", "H 0.779 1.770 3.915", "H 2.188 -0.021 1.192", "H 1.376 2.145 -1.333", "H 1.634 -1.110 0.044", "H 0.997 -1.120 1.503", "H 1.413 1.866 2.495", "H 0.162 1.188 -0.481", "H 1.644 1.832 0.219", "H -2.007 -2.513 -1.821"], "intermediate 2": ["O -3.062 -0.016 0.668", "Si -1.504 0.363 0.937", "O -1.472 1.893 1.446", "O -0.753 -0.657 1.997", "O -0.610 0.174 -0.449", "Si -0.503 -1.346 -1.756", "O -0.802 -0.144 -2.865", "O -0.312 -2.669 -2.819", "O 1.058 -1.496 -1.148", "O 0.757 2.673 2.645", "F 2.573 1.336 1.229", "O 1.817 -0.917 1.268", "O 1.131 1.975 -0.883", "O -1.785 -1.923 -0.857", "H -3.138 -0.812 0.107", "H -0.647 2.231 1.903", "H -1.070 -0.724 2.911", "H -0.718 -0.442 -3.783", "H -1.071 -2.892 -3.376", "H 1.562 -2.213 -1.563", "H 1.486 2.220 2.153", "H 2.192 0.124 1.262", "H 1.614 1.808 -1.706", "H 1.592 -1.161 0.310", "H 0.931 -0.895 1.720", "H 0.932 3.621 2.547", "H 0.081 0.913 -0.665", "H 1.778 1.802 -0.150", "H -2.058 -2.825 -1.081"], "saddle 4": ["O -2.963 1.317 0.779", "Si -1.428 0.789 0.971", "O -0.699 1.924 1.863", "O -1.395 -0.678 1.716", "O -0.653 0.581 -0.473", "Si -0.354 -1.166 -1.785", "O -0.906 -0.058 -2.879", "O -1.488 -1.788 -0.739", "O 1.197 -0.979 -1.204", "O 1.038 -1.320 2.863", "F 1.812 2.253 1.297", "O 2.322 -0.081 0.993", "O 0.927 2.534 -1.182", "O -0.019 -2.500 -2.756", "H -3.623 0.708 0.413", "H 0.278 2.082 1.725", "H -1.473 -1.395 1.046", "H -0.828 -0.348 -3.801", "H -1.685 -2.727 -0.880", "H 1.829 -1.602 -1.597", "H 0.114 -1.120 2.584", "H 2.127 0.962 1.125", "H 1.357 2.597 -0.293", "H 1.866 -0.385 0.147", "H 1.865 -0.575 1.762", "H 1.140 -0.909 3.736", "H -0.107 1.356 -0.824", "H 0.490 3.388 -1.322", "H -0.742 -2.863 -3.288"]}, "run_times": ["search by a learned potential (OrbMol-v2) plus a model of solvation (29 atoms): 718 s on 32 vCPUs (AMD EPYC).", "convergence of saddles, with the descents to their ends, by B3LYP-D4 in C-PCM water, in PySCF, 8 runs (29 atoms): 512 to 1,125 s each on 16 vCPUs (AMD EPYC, Intel Xeon).", "relaxation of the lowest candidates by B3LYP-D4 in C-PCM water, in PySCF, 6 runs (29 atoms): 50 to 633 s each on 16 vCPUs (AMD EPYC, Intel Xeon).", "vibrations by B3LYP-D4 in C-PCM water, in PySCF, 8 runs (29 atoms): 509 to 1,048 s each on 32 vCPUs (AMD EPYC).", "def2-TZVPD single points in PySCF, in four functionals in SMD water, and in ωB97M-V also in C-PCM and a vacuum, 11 runs (29 atoms): 590 to 931 s each on 8 vCPUs (AMD EPYC, Intel Xeon).", "search by a learned potential (OrbMol-v2) plus a model of solvation, 3 runs (14 to 15 atoms): 142 to 386 s each on 16 vCPUs (AMD EPYC, Intel Xeon).", "relaxation of the lowest candidates by B3LYP-D4 in C-PCM water, in PySCF (15 atoms): 308 s on 8 vCPUs (Intel Xeon).", "vibrations by B3LYP-D4 in C-PCM water, in PySCF (15 atoms): 172 s on 16 vCPUs (AMD EPYC).", "relaxation of the lowest candidates by B3LYP-D4 in C-PCM water, in PySCF, 4 runs (3 to 14 atoms): 17 to 144 s each on 4 vCPUs (AMD EPYC).", "vibrations by B3LYP-D4 in C-PCM water, in PySCF, 4 runs (3 to 14 atoms): 7 to 233 s each on 4 vCPUs (AMD EPYC).", "def2-TZVPD single points in PySCF, in four functionals in SMD water, and in ωB97M-V also in C-PCM and a vacuum, 5 runs (3 to 15 atoms): 18 to 320 s each on 4 vCPUs (AMD EPYC, Intel Xeon).", "search by a learned potential (OrbMol-v2) plus a model of solvation, 2 runs (3 to 9 atoms): 10 to 208 s each on 4 vCPUs (AMD EPYC)."]}